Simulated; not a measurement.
{"formula": "Na2ZnInF8", "space_group": "P2/m", "property": "orbital make-up of the electronic states", "method": {"name": "r²SCAN, with Löwdin's projections of the states", "program": "our DFT code", "known_error": "In our tests on 61 crystals, our DFT code and VASP agreed within 0.05 eV on a centre and 1 point on a share nine times in ten, but another choice of orbitals often changes a share by 10 to 60% of itself, and typically moves a centre by 0.1 eV, or by 0.3 for an early metal's d and 0.7 for a metal's p."}, "notes": ["Our DFT code projects the states on free atoms' orbitals, made orthogonal by Löwdin's method, and our own script averages over energy, so counts and shares are approximate.", "A shell's centre is the mean energy of the middle 80% of its filled states, over all its element's atoms, and its marks are the means around their 10% and 90% points. Its count includes its share of the bonds, so a formally empty shell has one too.", "What a shell has below the lowest energy that is counted, as in the 2s bands of N, O and F, is left out, so its count can be short.", "In our tests against measurement (in arXiv:1505.05245 and arXiv:2007.11150), r²SCAN put the d states of Zn and Cd 1.6 to 3.2 eV too high.", "Energies are from the valence-band top, and states are counted down to −12 eV, or −17 for Zn 3d and In 5s. A shell may have gaps between its marks, so its centre is a mean and needn't be a level. Weight in a distant band can pull a mark far out, and the centre too.", "The shares of the highest filled and the lowest empty state are means over any states that are degenerate with them. Those within 0.3 eV can differ, since a flatter band nearby can outweigh that state.", "The rest of the states lies in shells that aren't named, such as most elements' outer s, or in no orbital, as between the atoms. Most metals' empty p shells aren't projected on, so their neighbours' counts and shares take in part of that weight.", "These states are calculated without spin–orbit coupling, which would split In 5p.", "The remaining notes are on the crystal's structure and ground state.", "r²SCAN can choose the wrong magnetic order, or give one to a crystal that really has none."], "caution": "The crystal's structure or ground state is in some doubt; see the notes after the results.", "values": {"filled_shells": {"Zn 3d": {"electrons_per_atom": 9.7, "centre_eV": -4.44, "lower_mark_eV": -5.2, "upper_mark_eV": -1.7}, "In 5s": {"electrons_per_atom": 0.4, "centre_eV": -3.72, "lower_mark_eV": -4.4, "upper_mark_eV": -3.1}, "In 5p": {"electrons_per_atom": 0.5, "centre_eV": -2.1, "lower_mark_eV": -3.2, "upper_mark_eV": -1.1}, "F 2p": {"electrons_per_atom": 5.7, "centre_eV": -1.27, "lower_mark_eV": -3.5, "upper_mark_eV": -0.3}}, "shares_within_0.3_eV_of_the_valence_band_top_percent": {"F 2p": 92, "Zn 3d": 6, "the rest": 2}, "shares_within_0.3_eV_of_the_conduction_band_bottom_percent": {"F 2p": 71, "Zn 3d": 27, "the rest": 2}, "shares_of_the_highest_filled_state_percent": {"F 2p": 81, "Zn 3d": 18, "the rest": 1}, "shares_of_the_lowest_empty_state_percent": {"F 2p": 71, "Zn 3d": 27, "the rest": 2}}, "structure": {"cell": {"a": 4.978, "b": 6.491, "c": 4.976, "beta": 91.82}, "sites": [["Na", "2i", 0, 0.2448, 0], ["Zn", "1g", 0.5, 0, 0.5], ["In", "1h", 0.5, 0.5, 0.5], ["F", "2m", 0.2319, 0, 0.2406], ["F", "2n", 0.2054, 0.5, 0.2135], ["F", "4o", 0.322, 0.2379, 0.685]], "relaxed_in": "r²SCAN", "starting_structure": "a calculated one from the Alexandria database"}, "ground_state": {"method": "r²SCAN", "program": "our DFT code", "energy_above_hull_meV_per_atom": 40, "magnetic_order": "antiferromagnetic"}, "notes_on_the_results": {"notes": ["The remaining notes are on the crystal's structure and ground state.", "The crystal's structure is within 0.1 Å of space group Cmmm.", "Where a spin is spread over several atoms, as here, the gap in r²SCAN was typically about half of HSE06's in our tests."]}, "run_times": {"this_property": ["Our DFT code, r²SCAN single point with density of states (24 atoms, 90 k-points, 594-point k-mesh for the density of states, spin-polarised): 2.0 min on 16 vCPUs (Intel Xeon)."]}}